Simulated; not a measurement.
{"formula": "Ba2CeAcSe4", "space_group": "P2/m", "property": "orbital make-up of the electronic states", "method": {"name": "r²SCAN+rVV10, with Löwdin's projections of the states", "program": "our DFT code", "known_error": "In our tests on 61 crystals, our DFT code and VASP agreed within 0.05 eV on a centre and 1 point on a share nine times in ten, but another choice of orbitals often changes a share by 10 to 60% of itself, and typically moves a centre by 0.1 eV, or by 0.3 for an early metal's d and 0.7 for a metal's p."}, "notes": ["Our DFT code projects the states on free atoms' orbitals, made orthogonal by Löwdin's method, and our own script averages over energy, so counts and shares are approximate.", "A shell's centre is the mean energy of the middle 80% of its filled states, over all its element's atoms, and its marks are the means around their 10% and 90% points. Its count includes its share of the bonds, so a formally empty shell has one too.", "Energies are from the Fermi level, and states are counted down to −12 eV, or −17 for Ba 5p, Ce 5d, Ac 6d and Se 4p. A shell may have gaps between its marks, so its centre is a mean and needn't be a level. Weight in a distant band can pull a mark far out, and the centre too.", "Densities of states are of both spins, and are converged to about 5%, except beside narrow peaks and in dips. Those at the Fermi level are averaged over about 0.1 eV, so beside a steep edge they take in its tail.", "The rest of the states lies in shells that aren't named, such as most elements' outer s, or in no orbital, as between the atoms. Most metals' empty p shells aren't projected on, so their neighbours' counts and shares take in part of that weight.", "The empty d shell of Ba is projected on for the shares, and not for the counts.", "The d shells of Ba, Ce and Ac are wide enough to take in part of the neighbours' states, so their weight in the filled states and at the Fermi level can be too high.", "The f shell of Ac is empty in the free atom, so its count is mixed in from other states, and its weight in the filled states and at the Fermi level depends much on the projection.", "These states are calculated without spin–orbit coupling, which would split Ba 5p, Ce 4f and Se 4p.", "The remaining notes are on the crystal's structure and ground state.", "r²SCAN leaves the 4f electron of trivalent Ce at the Fermi level, which can make an insulator a metal. A partly filled 4f shell has several states in r²SCAN, and a calculation can end in one that is up to 0.1 eV per atom above the lowest.", "r²SCAN+rVV10 can give a metal moments that are too large, or that the real one lacks, and can choose the wrong order."], "caution": "The crystal's structure or ground state is in some doubt; see the notes after the results.", "structure": {"cell": {"a": 7.738, "b": 4.469, "c": 7.872, "beta": 109.14}, "sites": [["Ba", "1a", 0, 0, 0], ["Ba", "1e", 0.5, 0.5, 0], ["Ce", "1f", 0, 0.5, 0.5], ["Ac", "1g", 0.5, 0, 0.5], ["Se", "2m", 0.2367, 0, 0.729], ["Se", "2n", 0.2495, 0.5, 0.2672]], "relaxed_in": "r²SCAN+rVV10", "starting_structure": "a calculated one from the Alexandria database"}, "values": {"filled_shells": {"Ba 5p": {"electrons_per_atom": 6.0, "centre_eV": -14.43, "lower_mark_eV": -15.1, "upper_mark_eV": -13.4}, "Ce 5d": {"electrons_per_atom": 1.9, "centre_eV": null, "lower_mark_eV": null, "upper_mark_eV": -0.3}, "Ce 4f": {"electrons_per_atom": 1.3, "centre_eV": -0.77, "lower_mark_eV": -2.1, "upper_mark_eV": -0.2}, "Ac 6d": {"electrons_per_atom": 2.2, "centre_eV": null, "lower_mark_eV": null, "upper_mark_eV": -0.3}, "Ac 5f": {"electrons_per_atom": 0.4, "centre_eV": -3.75, "lower_mark_eV": -4.8, "upper_mark_eV": -1.3}, "Se 4p": {"electrons_per_atom": 4.9, "centre_eV": -4.1, "lower_mark_eV": -5.0, "upper_mark_eV": -3.5}}, "states_at_the_fermi_level_per_eV_per_atom": 0.59, "mean_states_per_eV_per_atom_in_ranges_from_the_fermi_level": {"−1.5 to 0 eV": 0.25, "−0.3 to 0 eV": 0.41, "0 to 0.3 eV": 1.26, "0 to 1.5 eV": 1.41}, "shares_at_the_fermi_level_percent": {"Ce 4f": 33, "Ba 5d": 24, "Ac 6d": 18, "Ce 5d": 16, "Se 4p": 4, "Ac 5f": 2, "the rest": 3}, "states_at_the_fermi_level_per_eV_per_atom_of_its_element": {"Ba 5d": 0.56, "Ce 5d": 0.76, "Ce 4f": 1.55, "Ac 6d": 0.84, "Ac 5f": 0.084, "Se 4p": 0.045}}, "ground_state": {"method": "r²SCAN+rVV10", "program": "our DFT code", "energy_above_hull_meV_per_atom": 20, "magnetic_order": "antiferromagnetic", "kind_of_order_is_decided_in_this_method": false}, "notes_on_the_results": {"notes": ["Part of Ce 5d lies far down, among the s bands, which pull its lower mark down to −10.7 eV, and can pull its centre too, which comes out at −3.69 eV, so neither is given as a value.", "Part of Ac 6d lies far down, among the s bands, which pull its lower mark down to −13.0 eV, and can pull its centre too, which comes out at −4.21 eV, so neither is given as a value.", "Within 1.5 eV of the Fermi level the density of states, per eV and atom and averaged over about 0.1 eV, is highest (2.66) at +1.20 eV. It stays above half of that from +0.88 to +1.43 eV. Unaveraged, it is under 0.002, as in a gap or a very light band, from about −3.11 to −1.06 eV.", "The remaining notes are on the crystal's structure and ground state.", "The magnetic order is undecided, since the lowest states are too close to rank with confidence."]}, "run_times": {"this_property": ["Our DFT code, r²SCAN+rVV10 single point with density of states, 2 runs (16 atoms, 100 k-points, 648-point k-mesh for the density of states, spin-polarised): 6.6 to 15 min each on 16 vCPUs.", "Of these, the runs added for the analysis of the shells (methods run: r²SCAN+rVV10) used 4.0 vCPU-hours.", "Of these, the runs added for the analysis of the Fermi level (methods run: r²SCAN+rVV10) used 1.8 vCPU-hours.", "A calculation may also rest on runs that weren't added for it."]}}